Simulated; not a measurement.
{"formula": "RuAsP", "space_group": "Pmn2_1", "property": "relaxed structure and formation energy", "method": {"name": "r²SCAN", "program": "dft", "known_error": "On compounds other than oxides and halides in our tests, it missed measured formation enthalpies by 0.06 eV per atom and volumes by 1.6% on average. Its competing phases and elements may have used one too. Put on one zero, their energies agreed within 0.13 meV per atom in nine of ten, but about one magnetic run in fifty ended in another state."}, "notes": ["A learned potential took the relaxation's first steps, and DFT finished it. No distortion of lower symmetry was looked for, except any that an order of spins or orbitals brings, so the crystal may be unstable against one.", "The hull is built from a list of measured and predicted phases of these elements, in the same method. Most of those were relaxed by a learned potential and then loosely by DFT, which in a few left the potential's cell as it was.", "In our tests the cohesive energies of 22 transition metals missed by 0.4 eV per atom on average, and a compound carries its elements' errors in proportion."], "caution": "Some of these results are doubtful; see the notes after them.", "values": {"formation_energy_eV_per_atom": -0.565, "energy_above_hull_meV_per_atom": 6, "cohesive_energy_eV_per_atom": 4.75, "band_gap_eV": 0.5, "gap_is_direct": false, "least_direct_gap_eV": 0.98, "density_g_per_cm3": 7.3, "volume_Å3_per_atom": 15.7, "magnetic_order": "none", "dimensions_of_bonding": 3, "is_polar": true, "nearest_neighbours_Å": {"Ru–P": 2.34, "As–P": 2.37}, "neighbours": {"Ru": "3 P (1 at 2.34 and 2 at 2.36 Å), 3 As (1 at 2.48 and 2 at 2.50 Å) and 2 Ru at 2.95 Å [RuP₃As₃ octahedron, angles 72 to 105°]", "As": "1 P at 2.37 Å and 3 Ru (1 at 2.48 and 2 at 2.50 Å)", "P": "3 Ru (1 at 2.34 and 2 at 2.36 Å) and 1 As at 2.37 Å"}, "lowest_mixture_of_other_formulas": [{"formula": "RuAs2", "space_group": "Pnnm", "share_of_atoms": 0.5, "formation_energy_eV_per_atom": -0.451, "structure_is_from": "the Materials Project"}, {"formula": "RuP2", "space_group": "Pnnm", "share_of_atoms": 0.5, "formation_energy_eV_per_atom": -0.69, "structure_is_from": "the Materials Project"}], "energy_above_that_mixture_meV_per_atom": 6}, "measured": ["Measured on RuPAs (phase not stated): band gap 0.8 eV.", "Measured on RuPAs (loellingite, Pnnm): density 7.41 g/cm³ (298 K).", "Measured on RuPAs (phase not stated): optical gap 0.8 eV (298 K, approximate, sintered powder, diffuse reflectance)."], "structure": {"cell": {"a": 2.946, "b": 6.063, "c": 5.273}, "sites": [["Ru", "2a", 0, 0.236, 0], ["As", "2a", 0, 0.6229, 0.1542], ["P", "2a", 0, 0.8838, 0.8204]], "relaxed_in": "r²SCAN", "before_relaxation": {"source": "a calculated one from the Open Quantum Materials Database", "space_group": "Pmn2_1", "cell": {"a": 2.954, "b": 6.097, "c": 5.316}, "sites": [["Ru", "2a", 0, 0.2356, 0], ["As", "2a", 0, 0.6214, 0.1536], ["P", "2a", 0, 0.8848, 0.8203]]}}, "notes_on_the_results": {"notes": ["With a gap as narrow as this crystal's, r²SCAN can put the wrong valley lowest, as it does in Ge.", "Through its 3 P, Ru shares corners with 6 Ru (Ru–P–Ru 77 to 125°). That count leaves out As.", "The formation energy is relative to hcp Ru, black As (not its usual form) and black P (measured enthalpies usually start from red P or else from white P, which lies higher).", "No moments survive from a start with parallel spins.", "The band gap is indirect, from a point near k = (0.2, 0.5, 0) to a point near k = (0.24, 0, 0). The least direct gap lies at a point near k = (0.25, 0.3, 0). Here k is in the reciprocal axes of the conventional cell.", "In r²SCAN, a gap as narrow as this crystal's is often half the real one, or less."]}, "run_times": {"relaxation_and_ground_state": ["The learned potential PET-MAD, first guess at the structure, which DFT may not use (6 atoms): 14 s on 4 vCPUs (Intel Xeon).", "r²SCAN single point, 3 runs (6 atoms): from 11 s (108 k-points, spin-polarised) to 13 s (396 k-points) on 4 vCPUs (AMD EPYC), summing to 37 s.", "r²SCAN relaxation (6 atoms, 200 k-points, 7 steps): 16 s on 4 vCPUs (AMD EPYC).", "r²SCAN single point with band energies, 3 runs (6 atoms, 240 k-points): from 12 s (bands at 25 k-points) to 18 s (bands at 232 k-points) on 4 vCPUs (AMD EPYC), summing to 42 s.", "Together these used 7.3 vCPU-minutes."]}}